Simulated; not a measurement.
{"formula": "HfCoSi", "space_group": "P4/nmm", "property": "relaxed structure and formation energy", "method": {"name": "r²SCAN", "program": "dft", "known_error": "On alloys and other crystals with few anions or none in our tests, it missed measured formation enthalpies by 0.05 eV per atom and volumes by 1.5% on average. Its competing phases and elements may have used any of our builds. Put on one zero, their energies agreed within 0.13 meV per atom in nine of ten, but about one magnetic run in fifty ended in another state."}, "notes": ["A learned potential took the relaxation's first steps, and DFT finished it. No distortion of lower symmetry was looked for, except any that an order of spins or orbitals brings, so the crystal may be unstable against one.", "The values with spin–orbit coupling rest on a further run, with no atom moved. All the others leave it out.", "The hull is built from a list of measured and predicted phases of these elements, in the same method. Most of those were relaxed by a learned potential and then loosely by DFT, which in a few left the potential's cell as it was.", "In our tests the cohesive energies of 22 transition metals missed by 0.4 eV per atom on average, and a compound carries its elements' errors in proportion.", "The states at the Fermi level are averaged over about 0.1 eV.", "The formation energy is relative to hcp Hf, ferromagnetic fcc Co (lower in r²SCAN than its usual form) and diamond Si.", "r²SCAN puts the magnetic metals Cr, Fe and Co too low in energy beside many of their compounds, so one that has been made can seem unstable, most of all where that element is among its competing phases. In our tests, the formation energies of CoSb, Co₂P, Zr₂Co, HfCo₂, FeGe, FeSi and Cr₃Si lay about 0.1 to 0.2 eV per atom above measured ones, but those of Pt's alloys with Cr or Fe (CrPt₃, FePt, FePt₃ and Fe₃Pt) lay about as far below."], "values": {"formation_energy_eV_per_atom": -0.771, "energy_above_hull_meV_per_atom": 33, "cohesive_energy_eV_per_atom": 6.02, "band_gap_eV": 0.0, "states_at_fermi_level_per_eV_per_atom": 0.71, "unenhanced_sommerfeld_coefficient_mJ_per_K2_per_mol_of_atoms": 1.67, "density_g_per_cm3": 10.16, "volume_Å3_per_atom": 14.46, "magnetic_order": "none", "formation_energy_with_spin_orbit_eV_per_atom": -0.774, "band_gap_with_spin_orbit_eV": 0.0, "states_at_fermi_level_with_spin_orbit_per_eV_per_atom": 0.7, "dimensions_of_bonding": 3, "is_polar": false, "nearest_neighbours_Å": {"Co–Si": 2.31, "Hf–Si": 2.72}, "neighbours": {"Hf": "5 Si (4 at 2.72 and 1 at 2.85 Å), 4 Co at 2.80 Å and 8 Hf (4 at 3.38 and 4 at 3.71 Å) [1 more Si at 3.47 Å]", "Co": "4 Si at 2.31 Å, 4 Co at 2.62 Å and 4 Hf at 2.80 Å [distorted cuboctahedron]", "Si": "4 Co at 2.31 Å and 5 Hf (4 at 2.72 and 1 at 2.85 Å)"}, "shortest_distances_of_other_pairs_Å": {"Si–Si": 3.71}, "lowest_mixture_of_other_formulas": [{"formula": "Hf3Co2Si3", "space_group": "Cmcm", "share_of_atoms": 0.721, "formation_energy_eV_per_atom": -0.816, "structure_is_from": "the Materials Project"}, {"formula": "Hf6Co16Si7", "space_group": "Fm-3m", "share_of_atoms": 0.261, "formation_energy_eV_per_atom": -0.605, "structure_is_from": "the Materials Project"}, {"formula": "HfCo", "space_group": "Pm-3m", "share_of_atoms": 0.018, "formation_energy_eV_per_atom": -0.412, "structure_is_from": "the Materials Project"}], "energy_above_that_mixture_meV_per_atom": -17}, "structure": {"origin_choice": 2, "cell": {"a": 3.706, "c": 6.321}, "sites": [["Hf", "2c", 0.25, 0.25, 0.3311], ["Co", "2a", 0.75, 0.25, 0], ["Si", "2c", 0.25, 0.25, 0.7825]], "relaxed_in": "r²SCAN", "before_relaxation": {"source": "a calculated one from the Open Quantum Materials Database", "space_group": "P4/nmm", "origin_choice": 2, "cell": {"a": 3.724, "c": 6.336}, "sites": [["Hf", "2c", 0.25, 0.25, 0.3311], ["Co", "2a", 0.75, 0.25, 0], ["Si", "2c", 0.25, 0.25, 0.7796]]}}, "notes_on_the_results": {"notes": ["The crystal lies 33 meV per atom above another structure of this formula, one from the Materials Project in space group Pnma. That structure has a formation energy of −0.804 eV per atom and 14.3 Å³ per atom, and is listed with 12 atoms in its primitive cell. On its own mesh of k-points, that structure's gap is zero in r²SCAN. The Materials Project or the COD lists a sample in that space group.", "No lower state came from starting with parallel or opposed spins."]}, "run_times": {"relaxation_and_ground_state": ["The learned potential PET-OMat, first guess at the structure, which DFT may not use (6 atoms): 8 s on 4 vCPUs (Intel Xeon).", "r²SCAN single point, 12 runs: from 9 s (6 atoms, 100 k-points, spin-polarised) to 61 s (12 atoms, 192 k-points, spin-polarised, light settings) on 4 vCPUs, summing to 4.7 min.", "r²SCAN single point (12 atoms, 250 k-points, spin-polarised, light settings): 20 s on 16 vCPUs (Intel Xeon).", "r²SCAN relaxation (6 atoms, 392 k-points, 5 steps): 8 s on 4 vCPUs (AMD EPYC).", "r²SCAN single point with band energies (6 atoms, 512 k-points, bands at 233 k-points): 30 s on 4 vCPUs (Intel Xeon).", "r²SCAN single point with density of states (6 atoms, 216 k-points, 1,728-point k-mesh for the density of states): 16 s on 4 vCPUs (Intel Xeon).", "r²SCAN+SOC single point with density of states (6 atoms, 216 k-points, 1,728-point k-mesh for the density of states): 18 s on 16 vCPUs (Intel Xeon).", "Together these used 33 vCPU-minutes."]}}